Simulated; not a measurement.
{"formula": "ZnSe", "space_group": "F-43m", "property": "piezoelectric response", "method": {"name": "r²SCAN, from the Berry phases and stresses of strained cells, the Born charges and the vibrations at Γ, at 0 K", "program": "dft", "known_error": "In our tests of r²SCAN on three crystals like wurtzite, d₃₃ was 2 to 20% from the measured one, and a soft crystal's coefficients, or those whose electrons' and atoms' parts largely cancel, can be much further off."}, "notes": ["The coefficients are the independent ones of one domain, in Voigt's notation, with x along a and y in the plane of a and b. e is for a held strain, and d for a free crystal.", "The remaining notes are on the crystal's structure and ground state.", "The gap in r²SCAN is typically 20 to 30% too narrow, by our tests."], "caution": "Some of these results are doubtful; see the notes after them.", "values": {"largest_longitudinal_e_C_per_m2": 0.0, "largest_longitudinal_d_pC_per_N": 0.0, "largest_shear_d_pC_per_N": 0.1, "size_of_hydrostatic_d_pC_per_N": 0.0, "largest_longitudinal_g_mV_m_per_N": 0.5, "largest_thickness_coupling_k2_percent": 0.0, "largest_shear_thickness_coupling_k2_percent": 0.0, "largest_clamped_film_e31f_C_per_m2": 0.0, "largest_harvesting_figure_GPa": 0.0, "e_C_per_m2": {"e14": 0.0}, "d_pC_per_N": {"d14": 0.1}, "elastic_constants_GPa": {"C11": 90.2, "C12": 53.0, "C44": 41.4}}, "measured": ["Measured: C11 85.9 GPa (295 K, ultrasonic pulse echo).", "Measured: C11 85 GPa (cubic, single crystal, 298 K).", "Measured: C11 81 GPa (298 K).", "Measured: C12 48.81 GPa (cubic, single crystal, 298 K, constant E).", "Measured: C12 48.8 GPa (cubic ZnS structure).", "Measured: C44 40.6 GPa (zinc blende).", "Measured: C44 44.1 GPa (298 K).", "Measured: C44 40.6 GPa (295 K, ultrasonic pulse echo).", "Measured: piezoelectric coefficient d14 1.1 pC/N (298 K).", "Measured: piezoelectric coefficient d14 1.1 pC/N (sphalerite, single crystal).", "Measured: piezoelectric coefficient e14 0.049 C/m² (298 K).", "Measured: piezoelectric coefficient e14 0.045 C/m² (sphalerite)."], "structure": {"cell": {"a": 5.666}, "sites": [["Zn", "4a", 0, 0, 0], ["Se", "4c", 0.25, 0.25, 0.25]], "relaxed_in": "r²SCAN", "starting_structure": "a measured one from the Crystallography Open Database"}, "ground_state": {"method": "r²SCAN", "program": "dft", "energy_above_hull_meV_per_atom": 0, "magnetic_order": "none"}, "notes_on_the_results": {"notes": ["The longitudinal e is largest in size along [111], at 0.00 C/m². Of that, −0.80 comes from the electrons with the atoms held, and +0.80 from the atoms' shifts, which follow the vibration at 204 cm⁻¹ (55% Zn and 45% Se, by kinetic energy).", "A plate's most nearly longitudinal thickness vibration has a coupling k² of under 0.1%, however the plate is cut. A shear thickness vibration's k² is under 0.1% in any cut.", "In a film that its substrate holds in the plane, the transverse coefficient e₃₁,f, which is the charge on its faces for a stretch in the plane, is up to 0.00 C/m² in size, with the film's normal along [001]. The harvesting figure e₃₁,f²/ε is under 0.1 GPa.", "In size, the largest longitudinal d is 0.0 pC/N, along [111]. The largest voltage coefficient g of a plate with electrodes on its faces, which is d over the free crystal's permittivity, both along its normal, is 0.5 mV m/N, along [111]. The largest shear coefficient of any cut is 0.1 pC/N in size, with the field along [001], and the shear in the plane normal to the field. The crystal isn't polar, so an equal pressure on all sides gives no polarisation.", "No total e here reaches 0.1 C/m², and two programs' values can differ by 0.02 C/m², so e and the figures that follow from it are rough."]}, "run_times": {"this_property": ["r²SCAN DFPT Γ-point phonons, permittivity and Born charges with their ground state (2 atoms, 7×7×7 k-mesh, 8×8×8 k-mesh for the field's response in a reduced basis): 31 s on 4 vCPUs (Intel Xeon).", "r²SCAN single point with Berry-phase polarisation, 3 runs (2 atoms, 8×8×8 k-mesh): 2 to 4 s each on 4 vCPUs (AMD EPYC), summing to 10 s.", "Together these used 2.7 vCPU-minutes."]}}